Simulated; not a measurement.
{"formula": "Y2Hf5Ir3", "space_group": "Cmc2_1", "property": "relaxed structure and formation energy", "method": {"name": "r²SCAN", "program": "our DFT code", "known_error": "On alloys and other crystals with few anions or none in our tests, it missed measured formation enthalpies by 0.05 eV per atom and volumes by 1.5% on average. Its competing phases and elements may have used any of our builds. Put on one zero, their energies agreed within 0.13 meV per atom in nine of ten, but about one magnetic run in fifty ended in another state."}, "notes": ["A learned potential took the relaxation's first steps, and DFT finished it. No distortion of lower symmetry was looked for, except any that an order of spins or orbitals brings, so the crystal may be unstable against one.", "The values with spin–orbit coupling rest on a further run, with no atom moved. All the others leave it out. In our tests on six compounds, our DFT code and VASP differed by 0.01 eV per atom on average in the coupling's effect on the formation energy.", "The hull is built from a list of measured and predicted phases of these elements, in the same method. Most of those were relaxed by a learned potential and then loosely by DFT, which in a few left the potential's cell as it was.", "In our tests the cohesive energies of 22 transition metals missed by 0.4 eV per atom on average, and a compound carries its elements' errors in proportion.", "The states at the Fermi level are averaged over about 0.1 eV.", "A label such as Y1 counts that element's sites, in the structure's order.", "The formation energy is relative to hcp Y (ferromagnetic in r²SCAN, unlike the real metal; the moments lower that metal by about 40 meV per Y atom), hcp Hf and fcc Ir.", "Our list of phases has no other structure of this formula, so none was compared."], "values": {"formation_energy_eV_per_atom": -0.716, "energy_above_hull_meV_per_atom": 38, "cohesive_energy_eV_per_atom": 6.86, "band_gap_eV": 0.0, "states_at_fermi_level_per_eV_per_atom": 0.8, "unenhanced_sommerfeld_coefficient_mJ_per_K2_per_mol_of_atoms": 1.88, "density_g_per_cm3": 12.73, "volume_Å3_per_atom": 21.48, "magnetic_order": "none", "formation_energy_with_spin_orbit_eV_per_atom": -0.727, "band_gap_with_spin_orbit_eV": 0.0, "states_at_fermi_level_with_spin_orbit_per_eV_per_atom": 0.79, "dimensions_of_bonding": 3, "is_polar": true, "nearest_neighbours_Å": {"Hf–Ir": 2.65, "Y–Ir": 2.8, "Y–Hf": 3.16}, "neighbours": {"Y1": "5 Ir (1 at 2.80, 2 at 3.05 and 2 at 3.38 Å), 8 Hf at 3.25 to 3.64 Å and 2 Y at 3.70 Å", "Y2": "11 Hf at 3.16 to 3.74 Å and 7 Ir at 3.43 to 3.80 Å", "Hf1": "3 Ir (2 at 2.68 and 1 at 2.72 Å), 4 Y (2 at 3.22, 1 at 3.25 and 1 at 3.38 Å) and 5 Hf (2 at 3.24, 1 at 3.27 and 2 at 3.47 Å)", "Hf2": "4 Ir (1 at 2.73, 1 at 2.75 and 2 at 2.77 Å), 5 Hf (1 at 2.92, 2 at 3.30 and 2 at 3.43 Å) and 3 Y (2 at 3.16 and 1 at 3.64 Å)", "Hf3": "3 Ir (1 at 2.65 and 2 at 2.73 Å), 6 Hf (1 at 2.92 and 5 at 3.27 to 3.50 Å) and 3 Y (2 at 3.19 and 1 at 3.50 Å)", "Hf4": "4 Ir (1 at 2.73, 1 at 2.82 and 2 at 2.94 Å), 7 Hf at 3.17 to 3.50 Å and 4 Y (2 at 3.64, 1 at 3.66 and 1 at 3.74 Å)", "Hf5": "4 Ir (1 at 2.66, 2 at 2.74 and 1 at 2.93 Å), 3 Hf (1 at 3.17 and 2 at 3.24 Å) and 5 Y (2 at 3.26, 2 at 3.41 and 1 at 3.42 Å)", "Ir1": "6 Hf at 2.72 to 2.94 Å and 3 Y (1 at 2.80 and 2 at 3.43 Å)", "Ir2": "7 Hf at 2.65 to 2.77 Å and 2 Y at 3.53 Å", "Ir3": "5 Hf at 2.66 to 2.93 Å and 4 Y (2 at 3.05 and 2 at 3.38 Å)"}, "lowest_mixture_of_other_formulas": [{"formula": "YHfIr", "space_group": "Pnma", "share_of_atoms": 0.6, "formation_energy_eV_per_atom": -0.851, "structure_is_by_analogy": true}, {"formula": "Hf2Ir", "space_group": "Pnma", "share_of_atoms": 0.3, "formation_energy_eV_per_atom": -0.812, "structure_is_from": "OQMD"}, {"formula": "Hf", "share_of_atoms": 0.1}], "energy_above_that_mixture_meV_per_atom": 38}, "structure": {"cell": {"a": 4.526, "b": 27.245, "c": 6.967}, "sites": [["Y", "4a", 0, 0.0227, 0.0017], ["Y", "4a", 0, 0.3269, 0], ["Hf", "4a", 0, 0.0966, 0.6354], ["Hf", "4a", 0, 0.2042, 0.2072], ["Hf", "4a", 0, 0.2102, 0.789], ["Hf", "4a", 0, 0.3728, 0.4935], ["Hf", "4a", 0, 0.4462, 0.847], ["Ir", "4a", 0, 0.1044, 0.2466], ["Ir", "4a", 0, 0.2727, 0.4974], ["Ir", "4a", 0, 0.4507, 0.2279]], "relaxed_in": "r²SCAN", "before_relaxation": {"source": "a calculated one from the Alexandria database", "space_group": "Cmc2_1", "cell": {"a": 4.532, "b": 27.285, "c": 6.974}, "sites": [["Y", "4a", 0, 0.0222, 0], ["Y", "4a", 0, 0.3269, 0.0019], ["Hf", "4a", 0, 0.0974, 0.6363], ["Hf", "4a", 0, 0.2047, 0.2111], ["Hf", "4a", 0, 0.2085, 0.7914], ["Hf", "4a", 0, 0.3724, 0.4866], ["Hf", "4a", 0, 0.4454, 0.8441], ["Ir", "4a", 0, 0.1047, 0.2452], ["Ir", "4a", 0, 0.2723, 0.5028], ["Ir", "4a", 0, 0.4517, 0.2253]]}}, "notes_on_the_results": {"notes": ["The relaxed crystal is itself among the listed phases, one from Alexandria.", "No lower state came from starting with parallel or opposed spins."]}, "run_times": {"relaxation_and_ground_state": ["The learned potential PET-MAD, first guess at the structure, which DFT may not use (20 atoms): 13 s on 4 vCPUs (Intel Xeon).", "Our DFT code, r²SCAN single point, 14 runs (20 atoms): from 39 s (20 k-points, spin-polarised) to 3.9 min (80 k-points, spin-polarised, light settings) on 4 vCPUs, summing to 27 min.", "Our DFT code, r²SCAN relaxation (20 atoms, 120 k-points, 7 steps): 4.0 min on 4 vCPUs (Intel Xeon 6975P-C).", "Our DFT code, r²SCAN single point with band energies (20 atoms, 120 k-points, bands at 123 k-points): 8.1 min on 4 vCPUs (Intel Xeon).", "Our DFT code, r²SCAN single point with density of states (20 atoms, 100 k-points, 800-point k-mesh for the density of states): 3.2 min on 4 vCPUs (Intel Xeon 6975P-C).", "Our DFT code, r²SCAN+SOC single point with density of states (20 atoms, 100 k-points, 800-point k-mesh for the density of states): 6.0 min on 16 vCPUs (Intel Xeon).", "Together these used 4.4 vCPU-hours."]}}